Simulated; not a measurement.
{"formula": "CeIrGeH", "space_group": "P-6m2", "property": "plasma frequency and Fermi velocity", "method": {"name": "r²SCAN", "program": "The DFT code and BoltzTraP2 26.3.1", "known_error": "In our tests on 28 metals, its plasma frequencies missed the measured ones by 13% in the median and were mostly too high, most of all in the magnets Fe and FeSn, at 1.7 and 2.6 times the measured."}, "notes": ["BoltzTraP2 interpolated the bands from 270 irreducible k-points. The sums over the Fermi surface are at 300 K, without spin–orbit coupling. The plasma frequency is Drude's, unscreened. All electrons are taken to have one mean free path λ, which isn't calculated. Correlations that make electrons heavier are left out.", "Where Ce's 4f states lie at the Fermi level, their correlation can make the real velocity and plasma frequency far lower.", "The remaining notes are on the crystal's structure and ground state.", "r²SCAN leaves the 4f electron of trivalent Ce at the Fermi level, which can make an insulator a metal. A partly filled 4f shell has several states in r²SCAN, and a calculation can end in one that is up to 0.1 eV per atom above the lowest."], "caution": "Some of these results are doubtful; see the notes after them.", "values": {"plasma_frequency_eV": 3.85, "rms_fermi_velocity_1e5_m_per_s": 3.52, "resistivity_times_mean_free_path_1e-16_ohm_m2": 13.7, "lowest_plasma_frequency_eV": 1.59, "highest_plasma_frequency_eV": 6.28, "resistivity_times_mean_free_path_along_best_axis_1e-16_ohm_m2": 5.8, "resistivity_times_mean_free_path_along_worst_axis_1e-16_ohm_m2": 42.9}, "structure": {"cell": {"a": 4.421, "c": 3.695}, "sites": [["Ce", "1a", 0, 0, 0], ["Ir", "1d", "1/3", "2/3", 0.5], ["Ge", "1f", "2/3", "1/3", 0.5], ["H", "1c", "1/3", "2/3", 0]], "relaxed_in": "r²SCAN", "starting_structure": "a calculated one from the Alexandria database"}, "ground_state": {"method": "r²SCAN", "program": "dft", "energy_above_hull_meV_per_atom": 16, "magnetic_order": "none"}, "notes_on_the_results": {"notes": ["The plasma frequency is 1.59 eV in the ab plane and 6.28 along c, with a root mean square of 3.85. On their own k-mesh, these sums have 0.72 states per eV and atom at the Fermi level.", "The resistivity times λ is 42.9 × 10⁻¹⁶ Ω m² in the ab plane and 5.80 along c, with a harmonic mean of 13.7.", "Its free electrons move almost only along one direction. Such a metal often opens a gap by a Peierls distortion, which needs a larger cell or less symmetry than the relaxation allows."]}, "run_times": {"this_property": ["r²SCAN single point with band energies, 3 runs (4 atoms, 891 k-points): from 17 s (bands at 112 k-points) to 25 s (bands at 320 k-points) on 4 vCPUs (Intel Xeon), summing to 62 s.", "BoltzTraP2, band interpolation and Boltzmann transport, 2 runs (4 atoms): 5 s (4 bands, 112 irreducible k-points) and 5 s (5 bands, 270 irreducible k-points) on 4 vCPUs (AMD EPYC).", "Together these used 4.8 vCPU-minutes."]}}